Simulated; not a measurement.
{"formula": "CuHg2AlTe4", "space_group": "Pmn2_1", "property": "point defect", "of": {"defect": "Te vacancy", "site": ["Te", "2a", 0, 0.1446, 0.6475]}, "method": {"name": "r²SCAN+rVV10 supercell at one k-point, searched from several starting structures in PBEsol, corrected for its size, and set against HSE06's band edges", "program": "VASP 6.6.1, with our DFT code for the band edges and the permittivity, and pydefect 0.10.1 for the correction", "known_error": "Seven anion vacancies' levels were 0.6 eV from measured ones on average; formation energies were 0.5 eV off for Schottky and Frenkel pairs, nearly all in halides, and a like calculation of neutral oxygen vacancies was 0.8 eV off."}, "notes": ["The remaining notes are on the crystal's structure and ground state.", "The ground state's two gaps alone don't show whether spin–orbit coupling has inverted the bands.", "r²SCAN+rVV10 puts Cu's and Ag's filled d levels too high, so such a compound's gap is typically 0.6 to 1.1 eV too narrow, and can close.", "With spin–orbit coupling a gap in r²SCAN+rVV10 is usually too narrow, unless the bands are inverted, so it needn't be nearer the real one than the gap without."], "caution": "Some of these results are doubtful; see the notes after them.", "values": {"host_band_gap_eV": 1.01, "stable_charges": [0, -2], "transition_levels": [{"charges": "0/-2", "above_valence_band_eV": 0.67, "below_conduction_band_eV": 0.34}], "formation_energy_with_fermi_level_at_valence_band_top_eV": {"+2": 1.58, "0": 1.34, "-1": 2.29, "-2": 2.68}, "formation_energy_with_fermi_level_in_mid_gap_eV": 1.34, "growth_for_these_energies": {"favours_the_defect": "most", "chemical_potentials_from_elements_at_0_K_eV": {"Te": -0.32}, "in_equilibrium_with": ["the phases into which the crystal would decompose, in its place", "elemental Cu", "solid HgTe from the Materials Project", "solid CuAlTe₂ from the Materials Project", "solid HgAl₂Te₄ from the Materials Project"]}, "opposite_growth": {"chemical_potentials_from_elements_at_0_K_eV": {"Te": 0.0}, "in_equilibrium_with": ["the phases into which the crystal would decompose, in its place", "elemental Te"], "adds_to_formation_energy_eV": 0.32}}, "structure": {"cell": {"a": 8.758, "b": 7.67, "c": 7.291}, "sites": [["Cu", "2a", 0, 0.1577, 0], ["Hg", "4b", 0.2475, 0.3282, 0.4918], ["Al", "2a", 0, 0.8324, 0.4999], ["Te", "2a", 0, 0.1446, 0.6475], ["Te", "2a", 0, 0.8524, 0.1398], ["Te", "4b", 0.244, 0.3191, 0.1053]], "relaxed_in": "r²SCAN+rVV10", "starting_structure": "a calculated one from the Alexandria database"}, "ground_state": {"method": "r²SCAN+rVV10", "program": "our DFT code", "energy_above_hull_meV_per_atom": 7, "magnetic_order": "none"}, "notes_on_the_results": {"notes": ["Charges from +2 to −2 were calculated, in a supercell of 48 atoms whose images lie 10.6 Å apart. There, at one mean-value k-point, away from Γ, VASP relaxed 17 defect structures with PBEsol, and then, with r²SCAN+rVV10, the best at each charge that the defect held. A relaxation stops, often at its first step in the second functional, once it is predicted to gain under 4 meV more in the first or 8 meV in the second, and that gain is counted. One that runs out of steps may have up to 50 meV left. The size correction (after Kumagai and Oba) uses a static permittivity of 13.6 to 15.5 by axis, from our DFT code's perturbation theory with r²SCAN. That functional gives this crystal a direct gap of only 0.54 eV, so the permittivity is a rough one, from a coarse k-mesh that avoids the points of high symmetry. Of three sites it is on the one that is lowest at a charge of +2, by 0.08 and 0.13 eV in PBEsol. Its other charges were started only there, and on another site its levels may differ.", "Aligned by the mean electrostatic potential, HSE06's valence-band top lies 0.31 eV below r²SCAN+rVV10's, and its conduction-band bottom 0.18 eV above r²SCAN+rVV10's, whose gap is 0.52 eV with the supercell's settings. These values leave out spin–orbit coupling, which narrows the ground state's gap by 0.19 eV. Unless it is said below, a deep level stays put while those edges move, so its depth changes by that edge's shift.", "The level (0/−2) takes more than one electron at once (negative U), and there the charge −1 lies 0.28 eV higher. No positive state was found to be stable in the gap (though the crossing (+2/0) lies only 0.12 eV inside the valence band).", "At a charge of 0, one Hg atom nearby moves 3.2 Å, into the empty site, and then has 1 Cu at 2.70 Å and 1 Al at 2.74 Å. At a charge of −2, one Hg atom nearby moves 3.4 Å, into the empty site, and then has 1 Hg at 2.73 Å, 1 Cu at 2.78 Å and 1 Te at 2.93 Å, while one other Hg atom moves 3.3 Å towards the site.", "At a charge of +2 it or the atoms near it can rearrange, but the best such structure that was found misses being stable by 0.24 eV where it comes nearest: its nearest Cu (at first 2.57 Å away) moves about 0.6 Å outwards, its nearest Al (at first 2.62 Å away) moves about 0.7 Å outwards, and its 2 nearest Hg (at first 2.82 Å away) move about 0.6 Å outwards.", "These energies put the crystal 7 meV per atom above its competing phases of other formulas, which is within the functional's error, so it is taken as level with them, which narrows the chemical potentials' range or fixes them.", "The following capture's numbers are only for information, and aren't settled, since its level may in truth be shallow. At a charge of −1 the defect can capture an electron from the conduction-band bottom, which frees 0.62 eV. The atoms then rearrange, by 43.3 amu^½ Å in mass-weighted distance, and give 0.94 eV to phonons, which is more than that, so it gives off no light. Of that relaxation, 0.09 eV is the correction for the cell's size, mostly for the ions' polarisation beyond it. The motion and its forces are only those within the cell. An atom moves by 1.5 Å or more, so that distance is too long if a like site lies nearer. By the forces that set off that motion, the phonons' mean energy is 8 meV, and so the Huang–Rhys factor is 115. The two states' parabolas cross 0.03 eV up, which is the classical barrier to capture without light. Any error in HSE06's gap passes into these energies. This capture is at the level (−1/−2), 0.39 eV above the valence-band top and 0.62 eV below the conduction-band bottom. That isn't among the levels above, since the state at a charge of −1 misses being stable by 0.28 eV where it comes nearest. In that state, with one unpaired electron and 44% of the atoms' spin on two Hg and one Te, one Hg atom nearby moves 3.1 Å, into the empty site, and then has 1 Al at 2.63 Å, 1 Cu at 2.77 Å and 1 Hg at 2.80 Å.", "Not every starting structure settled in the search for a distortion that traps an electron at a charge of +2, so a lower state at a charge of +1 may have been missed.", "These further numbers aren't settled. At a charge of +1 the search for a trapped electron found one that is bound by 0.27 eV, but its level reached the gap's other edge, where this method can't follow it. The distortion that traps the electron costs 0.57 eV, so that its light would peak at 0.17 eV.", "At a charge of −2 it has in effect become Hg on Te's site beside a vacancy of Hg. No barrier to that change was calculated, so a plain vacancy may persist, with other levels. Only the nearest neighbours are listed, so longer bonds may be left out."]}, "run_times": {"this_property": ["Our DFT code, r²SCAN single point, 2 runs (16 atoms): 10 s (24 k-points) and 51 s (96 k-points) on 4 vCPUs.", "Our DFT code, r²SCAN single point with band energies, 2 runs (16 atoms): 12 s (54 k-points, bands at 4 k-points) and 19 s (48 k-points, bands at 74 k-points) on 16 vCPUs (Intel Xeon).", "Our DFT code, r²SCAN single point with band energies (16 atoms, 48 k-points, bands at 4 k-points): 52 s on 4 vCPUs (Intel Xeon Platinum 8488C).", "Our DFT code, HSE06 single point with band energies (16 atoms, 36 k-points, bands at 1 k-point): 3.7 min on 32 vCPUs (Intel Xeon).", "Our DFT code, HSE06 single point (16 atoms, 36 k-points): 1.9 min on 32 vCPUs (Intel Xeon).", "Our DFT code, r²SCAN DFPT permittivity and Born charges with their ground state (16 atoms, 3×3×3 k-mesh): 8.8 min on 16 vCPUs (AMD EPYC).", "Our DFT code, r²SCAN DFPT Γ-point phonons with their ground state (16 atoms, 3×3×3 k-mesh): 1.7 h on 16 vCPUs (AMD EPYC).", "pydefect, finite-size charge corrections, 26 runs: 2 to 5 s each on 4 vCPUs, summing to 60 s.", "Its runs, timed or not, include those on the perfect crystal, and any on an element, but not those behind its hull of competing phases."]}}